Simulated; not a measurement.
{"formula": "VNi9Sb2", "space_group": "P4/mmm", "property": "orbital make-up of the electronic states", "method": {"name": "r²SCAN, with Löwdin's projections of the states", "program": "our DFT code", "known_error": "In our tests on 61 crystals, our DFT code and VASP agreed within 0.05 eV on a centre and 1 point on a share nine times in ten, but another choice of orbitals often changes a share by 10 to 60% of itself, and typically moves a centre by 0.1 eV, or by 0.3 for an early metal's d and 0.7 for a metal's p."}, "notes": ["Our DFT code projects the states on free atoms' orbitals, made orthogonal by Löwdin's method, and our own script averages over energy, so counts and shares are approximate.", "A shell's centre is the mean energy of the middle 80% of its filled states, over all its element's atoms, and its marks are the means around their 10% and 90% points. Its count includes its share of the bonds, so a formally empty shell has one too.", "Energies are from the Fermi level, and states are counted down to −12 eV, or −17 for V 3d, Sb 5s and Sb 5p. A shell may have gaps between its marks, so its centre is a mean and needn't be a level. Weight in a distant band can pull a mark far out, and the centre too.", "Densities of states are of both spins, and are converged to about 5%, except beside narrow peaks and in dips. Those at the Fermi level are averaged over about 0.1 eV, so beside a steep edge they take in its tail.", "The rest of the states lies in shells that aren't named, such as most elements' outer s, or in no orbital, as between the atoms. Most metals' empty p shells aren't projected on, so their neighbours' counts and shares take in part of that weight.", "These states are calculated without spin–orbit coupling, which would split Sb 5p."], "caution": "The crystal's structure or ground state is in some doubt; see the notes after the results.", "values": {"filled_shells": {"V 3d": {"electrons_per_atom": 3.9, "centre_eV": -2.96, "lower_mark_eV": -4.8, "upper_mark_eV": -0.9}, "Ni 3d": {"electrons_per_atom": 8.9, "centre_eV": -2.23, "lower_mark_eV": -4.1, "upper_mark_eV": -0.9}, "Sb 5s": {"electrons_per_atom": 1.6, "centre_eV": -11.12, "lower_mark_eV": -12.8, "upper_mark_eV": -4.8}, "Sb 5p": {"electrons_per_atom": 3.6, "centre_eV": -5.43, "lower_mark_eV": -7.7, "upper_mark_eV": -2.0}}, "states_at_the_fermi_level_per_eV_per_atom": 0.59, "mean_states_per_eV_per_atom_in_ranges_from_the_fermi_level": {"−1.5 to 0 eV": 1.41, "−0.3 to 0 eV": 0.64, "0 to 0.3 eV": 0.87, "0 to 1.5 eV": 0.74}, "shares_at_the_fermi_level_percent": {"Ni 3d": 70, "Sb 5p": 12, "V 3d": 12, "the rest": 5}, "states_at_the_fermi_level_per_eV_per_atom_of_its_element": {"V 3d": 0.85, "Ni 3d": 0.55, "Sb 5s": 0.017, "Sb 5p": 0.44}}, "structure": {"cell": {"a": 3.641, "c": 10.899}, "sites": [["V", "1a", 0, 0, 0], ["Ni", "1c", 0.5, 0.5, 0], ["Ni", "2e", 0, 0.5, 0.5], ["Ni", "2h", 0.5, 0.5, 0.3264], ["Ni", "4i", 0, 0.5, 0.1516], ["Sb", "2g", 0, 0, 0.3282]], "relaxed_in": "r²SCAN", "starting_structure": "a calculated one from the Alexandria database"}, "ground_state": {"method": "r²SCAN", "program": "our DFT code", "energy_above_hull_meV_per_atom": 41, "magnetic_order": "antiferromagnetic", "kind_of_order_is_decided_in_this_method": false}, "notes_on_the_results": {"notes": ["Within 1.5 eV of the Fermi level the density of states, per eV and atom and averaged over about 0.1 eV, is highest (3.02) at the lower end of that range. Within 1.5 eV of the Fermi level it is lowest (0.32) at +1.45 eV.", "The remaining notes are on the crystal's structure and ground state.", "The magnetic order is undecided, since the lowest states are too close to rank with confidence. DFT often gives a metal weak moments that the real one lacks, so this one's may not be real."]}, "run_times": {"this_property": ["Our DFT code, r²SCAN single point with density of states (24 atoms, 300 k-points, 972-point k-mesh for the density of states, spin-polarised): 3.2 min on 16 vCPUs (Intel Xeon)."]}}